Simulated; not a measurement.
{"formula": "Cu2Al2TeSe3", "space_group": "C2", "property": "point defect", "of": {"defect": "Se vacancy", "site": ["Se", "4c", 0.25, 0.2647, 0.746]}, "method": {"name": "DD-RSH-CAM supercell at one k-point, with the atoms held where r²SCAN left them after a search in PBEsol, and corrected for its size", "program": "VASP 6.6.1, with our DFT code for the band gap and the permittivities, and pydefect 0.10.1 for the correction", "known_error": "Seven anion vacancies' levels were 0.2 eV from measured ones on average."}, "notes": ["Only the nearest neighbours are listed, so longer bonds may be left out.", "The remaining notes are on the crystal's structure and ground state.", "r²SCAN puts Cu's and Ag's filled d levels too high, so such a compound's gap is typically 0.6 to 1.1 eV too narrow, and can close."], "caution": "Some of these results are doubtful; see the notes after them.", "structure": {"cell": {"a": 12.59, "b": 5.707, "c": 5.71, "beta": 116.33}, "sites": [["Cu", "4c", 0.1308, 0, 0.8678], ["Al", "4c", 0.1294, 0.5241, 0.3908], ["Te", "2a", 0, 0.2559, 0], ["Se", "2b", 0, 0.7636, 0.5], ["Se", "4c", 0.25, 0.2647, 0.746]], "relaxed_in": "r²SCAN", "starting_structure": "a calculated one from the Open Quantum Materials Database"}, "values": {"host_band_gap_eV": 2.7, "stable_charges": [2, 0, -1, -2], "further_charges_may_be_stable": true, "transition_levels": [{"charges": "+2/0", "above_valence_band_eV": 0.75, "below_conduction_band_eV": 1.95}, {"charges": "0/-1", "above_valence_band_eV": 1.66, "below_conduction_band_eV": 1.04}, {"charges": "-1/-2", "above_valence_band_eV": 2.22, "below_conduction_band_eV": 0.48}]}, "ground_state": {"method": "r²SCAN", "program": "our DFT code", "energy_above_hull_meV_per_atom": 16, "magnetic_order": "none"}, "notes_on_the_results": {"notes": ["Charges from +2 to −4 were calculated, in a supercell of 48 atoms whose images lie 10.7 Å apart. There, at one mean-value k-point, away from Γ, VASP relaxed 21 defect structures with PBEsol, and then, with r²SCAN, the best at each charge that the defect held. A relaxation stops, often at its first step in the second functional, once it is predicted to gain under 4 meV more in the first or 8 meV in the second, and that gain is counted. One that runs out of steps may have up to 50 meV left. The size correction (after Kumagai and Oba) uses a static permittivity of 9.1 to 9.6 by axis. Of two sites it is on the one that is lowest at a charge of +2, by 0.25 eV in PBEsol. Its other charges were started only there, and on another site its levels may differ.", "VASP then ran DD-RSH-CAM on five of the defect's structures and on the perfect cell, with the atoms held. Those are the states that were stable in r²SCAN or might become so, and the hybrid hasn't tested any other charge. The valence-band top is the perfect cell's highest level, moved by r²SCAN's step from its k-point to the true top, and the gap of 2.7 eV is DD-RSH-CAM's by our DFT code. These values leave out spin–orbit coupling, which narrows the ground state's gap by 0.04 eV. DD-RSH-CAM's share of exact exchange falls from 100% at short range to 14% at long range, which is the inverse of the crystal's electronic permittivity, and is half way between at 0.4 Å. In our tests DD-RSH-CAM gives Cu₂O its measured gap, but makes those of CuCl, CuBr and CuI 0.5 to 0.8 eV too wide.", "As the Fermi level rises through the gap, the defect's charge seems to go from +2 to 0, then −1, then −2. (+2/0) lies 0.75 eV above the valence-band top and 1.95 eV below the conduction-band bottom. It takes more than one electron at once (negative U), and there the charge +1 lies 0.76 eV higher. (0/−1) lies 1.66 eV above the valence-band top and 1.04 eV below the conduction-band bottom. (−1/−2) lies 2.22 eV above the valence-band top and 0.48 eV below the conduction-band bottom.", "Counting from the valence-band top, the study from r²SCAN's energies, in HSE06's gap of 2.1 eV, has (+2/0) at 0.47 eV; (0/−1) at 1.43 eV; (−1/−2) at 2.00 eV. That puts (+2/0) 1.62 eV, (0/−1) 0.66 eV and (−1/−2) 0.09 eV below HSE06's conduction-band bottom.", "At a charge of +2, one Al atom nearby moves 1.5 Å away from the site, and then has 2 Se at 2.37 to 2.41 Å, 1 Te at 2.60 Å and 1 Cu at 2.64 Å, while one other Al atom moves 1.5 Å away from the site. At a charge of 0, one Cu atom nearby moves 1.2 Å towards the site, and then has 1 Cu at 2.43 Å, 1 Te at 2.69 Å, 2 Al at 2.70 to 2.73 Å and 1 Se at 2.88 Å, while one other Cu atom moves 1.1 Å towards the site. At a charge of −1, with one unpaired electron and 72% of the atoms' spin on two Al, two Cu, one Te and one Se, one Cu atom nearby moves 1.5 Å towards the site, and then has 1 Cu at 2.36 Å, 2 Al at 2.49 to 2.60 Å and 1 Te at 2.67 Å, while one other Cu atom moves 1.3 Å towards the site. At a charge of −2, one Cu atom nearby moves 1.5 Å towards the site, and then has 1 Cu at 2.32 Å, 2 Al at 2.40 to 2.55 Å and 1 Te at 2.65 Å, while one other Cu atom moves 1.3 Å towards the site.", "At a charge of 0, DD-RSH-CAM leaves a force of 0.7 eV/Å, net of any in the perfect cell, on an atom, so that state might gain up to some tenths of an eV by relaxing.", "The study in r²SCAN has these doubts, which the hybrid hasn't tested. A separate search, for the crystal's doping limits, found this defect lower, with a formation energy at the valence-band top of 5.57 eV at a charge of −2, though perhaps on another site. So a stable charge or a level may be missing or wrong here."]}, "run_times": {"this_property": ["Our DFT code, r²SCAN DFPT permittivity and Born charges with their ground state (8 atoms, 128 k-points, further k-points of its own for the field's response): 5.9 min on 4 vCPUs (Intel Xeon Platinum 8259CL).", "Our DFT code, RPA@r²SCAN dielectric matrix at one q-point with its ground state (8 atoms, 4 k-points, 767 empty bands, 150 eV screening cutoff): 15 s on 16 vCPUs (AMD EPYC).", "Our DFT code, DD-RSH-CAM single point (8 atoms, 75 k-points): 78 s on 16 vCPUs (AMD EPYC).", "Our DFT code, DD-RSH-CAM's screened stand-in single point with band energies (8 atoms, 75 k-points, bands at 2 k-points): 2.5 min on 16 vCPUs (AMD EPYC).", "Our DFT code, r²SCAN single point (8 atoms, 48 k-points): 7 s on 4 vCPUs (Intel Xeon 6975P-C).", "Our DFT code, HSE06 single point with band energies (8 atoms, 75 k-points, bands at 2 k-points): 97 s on 16 vCPUs (AMD EPYC).", "Our DFT code, r²SCAN single point with band energies (8 atoms, 5×5×5 k-mesh, bands at 4 k-points): 20 s on 4 vCPUs (AMD EPYC).", "Our DFT code, r²SCAN DFPT Γ-point phonons, permittivity and Born charges with their ground state (8 atoms, 128 k-points, further k-points of its own for the field's response): 79 s on 16 vCPUs (AMD EPYC).", "pydefect, finite-size charge corrections, 29 runs: 1 to 3 s each on 4 vCPUs, summing to 62 s.", "Its runs, timed or not, include those on the perfect crystal, and the semilocal search for the defect's structures."]}}